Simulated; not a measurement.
{"formula": "LiCuF5", "space_group": "C2/c", "property": "a calculation that gave no result", "of": {"calculation": "magnetocrystalline anisotropy", "settings": {"functional": "r2SCAN", "self-consistent": false}}, "method": {"name": "magnetocrystalline anisotropy, for the crystal as relaxed in r²SCAN", "program": "dft"}, "notes": ["The remaining notes are on the crystal's structure and ground state.", "r²SCAN can choose the wrong magnetic order, or give one to a crystal that really has none."], "caution": "The crystal's structure or ground state is in some doubt; see the notes after the results.", "structure": {"cell": {"a": 7.254, "b": 7.341, "c": 7.231, "beta": 117.02}, "sites": [["Li", "4e", 0, 0.1084, 0.25], ["Cu", "4c", 0.25, 0.25, 0], ["F", "4e", 0, 0.7144, 0.25], ["F", "8f", 0.1157, 0.2886, 0.1471], ["F", "8f", 0.1923, 0.0154, 0.99]], "relaxed_in": "r²SCAN", "starting_structure": "a calculated one from the Alexandria database"}, "ground_state": {"method": "r²SCAN", "program": "dft", "energy_above_hull_meV_per_atom": 68, "magnetic_order": "antiferromagnetic"}, "notes_on_the_results": {"notes": ["The anisotropy is not settled, since second variation couldn't be solved, and self-consistent runs alone aren't made for an order of so low a symmetry. The finest k-mesh has 96 points, with a smearing of 0.05 eV.", "The remaining notes are on the crystal's structure and ground state.", "Without a U, the gap in r²SCAN of a compound with moments on an open d shell can be several times too narrow."]}, "run_times": {"this_calculation": ["r²SCAN single point with force-theorem magnetic anisotropy, stopped by an error (14 atoms, 96 k-points, spin-polarised): 53 s on 16 vCPUs (Intel Xeon).", "r²SCAN single point (14 atoms, 96 k-points, spin-polarised): 21 s on 16 vCPUs (Intel Xeon).", "pymatgen, Ewald sums of magnetic dipoles: 2 s on 4 vCPUs (AMD EPYC).", "Together these used 20 vCPU-minutes."]}}